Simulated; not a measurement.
{"formula": "Tb7RhBr12", "space_group": "R-3", "property": "phonon spectrum", "method": {"name": "harmonic phonons by finite displacements in r²SCAN+rVV10", "program": "Our DFT code for the forces and phonopy 4.13 for the interpolation, with our own scripts for the force constants and sums", "known_error": "In our tests of r²SCAN, 11 of 136 crystals with a measured structure had an imaginary mode, and in 7 crystals whose lowest mode was at 20i to 73i cm⁻¹, VASP's lay within 9 cm⁻¹ of it."}, "notes": ["The force constants are from frozen waves at 4 distinct wavevectors, on a superlattice that is at least 18 Å across.", "The band gap in r²SCAN+rVV10 is too small for Born charges, so the LO–TO splitting is left out near Γ, and the top of each band of modes may be too low. So may the highest frequency, and any gap between the bands may be too wide or not be real.", "The zone's boundary is listed only where a wave doubles the cell.", "The dispersion's lines are in the reciprocal axes of the conventional cell, and run from Γ up to the wave that doubles the primitive cell. A point with * is interpolated, which is least sure for the lowest branches, and can make a real mode imaginary. Without the LO–TO splitting, its longitudinal modes may be too low at ζ = 0, and any interpolated point is less sure.", "A negative frequency is an imaginary one.", "Wavevectors q are in the reciprocal axes of the conventional cell. After ≡ comes the shortest equivalent one.", "Our tests of these vibrations against measurement had no crystal with a partly filled 4f shell in the core.", "The remaining notes are on the crystal's structure and ground state.", "Tb is calculated as trivalent, with its 4f electrons held in the core, so their moment and levels are left out. Its PAW file is pslibrary's, regenerated with an added f projector that was set by agreement with VASP."], "caution": "Some of these results are doubtful; see the notes after them.", "values": {"has_imaginary_modes": true, "most_imaginary_frequency_cm-1": -33, "most_imaginary_at": "Γ", "highest_frequency_cm-1": 227, "optical_frequencies_at_gamma_cm-1": [-33, 39, 44, 44, 45, 45, 47, 48, 48, 53, 56, 56, 66, 73, 74, 74, 76, 76, 89, 95, 95, 99, 101, 101, 108, 108, 108, 109, 109, 114, 114, 121, 121, 124, 124, 127, 129, 133, 133, 137, 137, 138, 138, 138, 142, 147, 147, 147, 148, 148, 158, 166, 166, 166, 220, 220, 222], "frequencies_at_zone_boundary_cm-1": {"q = (0, 1/2, 1) ≡ (1/2, 1/2, 0)": [-31, 23, 32, 34, 40, 41, 41, 43, 44, 48, 50, 51, 54, 57, 59, 71, 74, 77, 78, 78, 81, 88, 90, 94, 96, 98, 99, 103, 106, 107, 108, 110, 112, 115, 116, 118, 118, 123, 124, 130, 131, 133, 136, 136, 137, 137, 140, 145, 146, 147, 148, 150, 153, 161, 163, 168, 171, 221, 223, 227], "q = (0, 0, 3/2) ≡ (0, 1, 1/2)": [4, 28, 28, 31, 39, 41, 41, 48, 48, 50, 51, 53, 53, 62, 62, 67, 77, 79, 79, 80, 80, 92, 92, 93, 96, 96, 96, 98, 106, 106, 107, 107, 111, 115, 115, 118, 118, 120, 128, 128, 128, 133, 136, 136, 139, 139, 139, 140, 145, 145, 149, 149, 149, 167, 169, 173, 173, 221, 225, 225], "q = (1/2, 0, 1/2)": [9, 19, 24, 29, 30, 39, 42, 43, 43, 46, 46, 50, 52, 62, 63, 65, 75, 75, 77, 77, 80, 90, 94, 96, 97, 98, 100, 101, 105, 106, 109, 110, 112, 115, 117, 119, 120, 126, 127, 130, 135, 135, 135, 136, 138, 141, 141, 144, 144, 145, 146, 147, 151, 160, 163, 166, 169, 219, 221, 225]}, "dispersion_cm-1": {"(ζ, 0, 0)": {"ζ = 0": [-33, 0, 0, 0, 39, 44, 44, 45, 45, 47, 48, 48, 53, 56, 56, 66, 73, 74, 74, 76, 76, 89, 95, 95, 99, 101, 101, 108, 108, 109, 109, 109, 114, 114, 121, 121, 124, 124, 127, 129, 133, 133, 137, 137, 138, 138, 138, 142, 147, 147, 147, 148, 148, 158, 166, 166, 166, 220, 220, 222], "ζ = 3/4*": [-31, 28, 31, 34, 38, 41, 41, 45, 46, 46, 48, 51, 55, 56, 58, 70, 75, 77, 78, 79, 80, 88, 92, 94, 95, 98, 98, 104, 105, 107, 110, 111, 113, 114, 115, 116, 119, 122, 126, 130, 130, 132, 134, 136, 138, 140, 141, 144, 146, 147, 149, 150, 152, 160, 163, 169, 170, 222, 223, 226], "ζ = 3/2": [-31, 23, 32, 34, 40, 41, 41, 43, 44, 48, 50, 51, 54, 57, 59, 71, 74, 77, 78, 78, 81, 88, 90, 94, 96, 98, 99, 103, 106, 107, 108, 110, 112, 115, 116, 118, 118, 123, 124, 130, 131, 133, 136, 136, 137, 137, 140, 145, 146, 147, 148, 150, 153, 161, 163, 168, 171, 221, 223, 227]}, "(ζ, ζ, 0)": {"ζ = 0": [-33, 0, 0, 0, 39, 44, 44, 45, 45, 47, 48, 48, 53, 56, 56, 66, 73, 74, 74, 76, 76, 89, 95, 95, 99, 101, 101, 108, 108, 109, 109, 109, 114, 114, 121, 121, 124, 124, 127, 129, 133, 133, 137, 137, 138, 138, 138, 142, 147, 147, 147, 148, 148, 158, 166, 166, 166, 220, 220, 222], "ζ = 1/3*": [-32, 18, 27, 35, 36, 41, 43, 43, 46, 47, 49, 50, 53, 55, 58, 69, 74, 75, 77, 79, 80, 88, 91, 95, 96, 98, 100, 104, 106, 107, 109, 112, 113, 115, 116, 117, 119, 123, 127, 130, 131, 134, 135, 136, 137, 138, 141, 145, 145, 147, 148, 149, 152, 160, 163, 167, 170, 221, 223, 226], "ζ = 1/2": [-31, 23, 32, 34, 40, 41, 41, 43, 44, 48, 50, 51, 54, 57, 59, 71, 74, 77, 78, 78, 81, 88, 90, 94, 96, 98, 99, 103, 106, 107, 108, 110, 112, 115, 116, 118, 118, 123, 124, 130, 131, 133, 136, 136, 137, 137, 140, 145, 146, 147, 148, 150, 153, 161, 163, 168, 171, 221, 223, 227]}, "(0, 0, ζ)": {"ζ = 0": [-33, 0, 0, 0, 39, 44, 44, 45, 45, 47, 48, 48, 53, 56, 56, 66, 73, 74, 74, 76, 76, 89, 95, 95, 99, 101, 101, 108, 108, 109, 109, 109, 114, 114, 121, 121, 124, 124, 127, 129, 133, 133, 137, 137, 138, 138, 138, 142, 147, 147, 147, 148, 148, 158, 166, 166, 166, 220, 220, 222], "ζ = 3/4*": [-20, 29, 32, 32, 36, 38, 38, 45, 45, 45, 47, 47, 55, 59, 59, 68, 75, 75, 75, 79, 79, 90, 94, 94, 96, 100, 100, 103, 103, 107, 112, 112, 112, 115, 116, 116, 121, 121, 128, 131, 131, 134, 134, 136, 138, 141, 141, 144, 146, 146, 149, 149, 152, 160, 161, 168, 168, 222, 223, 223], "ζ = 3/2": [4, 28, 28, 31, 39, 41, 41, 48, 48, 50, 51, 53, 53, 62, 62, 67, 77, 79, 79, 80, 80, 92, 92, 93, 96, 96, 96, 98, 106, 106, 107, 107, 111, 115, 115, 118, 118, 120, 128, 128, 128, 133, 136, 136, 139, 139, 139, 140, 145, 145, 149, 149, 149, 167, 169, 173, 173, 221, 225, 225]}}, "density_of_states": {"bin_width_cm-1": 20, "percent_of_modes": [1, 7, 14, 11, 11, 16, 16, 12, 6, 0, 0, 5], "percent_imaginary": 1.4}, "mean_frequency_cm-1": null, "zero_point_energy_meV_per_atom": null, "vibrational_entropy_J_per_K_mol_atoms": null, "isochoric_heat_capacity_J_per_K_mol_atoms": null}, "structure": {"cell": {"a": 14.581, "c": 10.064}, "sites": [["Tb", "3a", 0, 0, 0], ["Tb", "18f", 0.0455, 0.1673, 0.3505], ["Rh", "3b", 0, 0, 0.5], ["Br", "18f", 0.0187, 0.5877, 0.1612], ["Br", "18f", 0.0495, 0.1798, 0.8434]], "relaxed_in": "r²SCAN+rVV10", "starting_structure": "a calculated one from the Materials Project"}, "ground_state": {"method": "r²SCAN+rVV10", "program": "our DFT code", "energy_above_hull_meV_per_atom": 7, "magnetic_order_without_4f_moments": "none"}, "notes_on_the_results": {"notes": ["With so small a gap the electrons are smeared by 0.15 eV, as a metal's are, which can put some of them across it.", "There are imaginary modes at 2 of the 4 wavevectors that were calculated. The lowest calculated mode is 33i cm⁻¹ at Γ. It has 58% of its kinetic energy on Tb and 41% on Br. Tb moves furthest. So the crystal would distort at 0 K, unless zero-point motion prevents it. Heat can make such a structure stable, which harmonic phonons can't show.", "The sums over the modes don't count as values, since they need every mode to be real. With every imaginary mode, which is 1.4% of all, taken as a real one of the same size, the sums over the zone give a mean frequency of 105 cm⁻¹, a zero-point energy of 19.6 meV per atom, and at 298 K an entropy of 45.7 and a heat capacity of 24.3 J/(K·mol of atoms). The lowest gap in the spectrum runs from 173 to 219 cm⁻¹.", "The remaining notes are on the crystal's structure and ground state.", "In r²SCAN+rVV10, a gap as narrow as this crystal's is often half the real one, or less."]}, "run_times": {"this_property": ["Our DFT code, r²SCAN+rVV10 single point, 97 runs: from 19 s (20 atoms, 4×4×4 k-mesh) to 3.8 min (40 atoms, 32 k-points) on 16 vCPUs, summing to 1.9 h.", "phonopy, phonon spectrum and thermal properties from given force constants (20 atoms): 2 s on 4 vCPUs (Intel Xeon).", "phonopy, phonon density of states from given force constants (20 atoms): 2 s on 4 vCPUs (Intel Xeon).", "phonopy, phonon dispersion from given force constants (20 atoms): 2 s on 4 vCPUs (Intel Xeon).", "Together these used 30 vCPU-hours."]}}